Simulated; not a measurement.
{"molecule": "TeH(NEt2)", "what": "The cross section and rate for the ionisation of (diethylamido)hydridotellurium by electrons, with its polarisability, in the gas", "formula": "C4H11NTe", "ligands": {"NEt2": "diethylamido"}, "about": "Each species is calculated as one molecule in vacuum, in its lowest form found. Molecules are chosen to fill series, and some have never been made.", "series": ["The ions of MH(NEt2), in the gas", "The ions of Te(NEt2)X, in the gas", "The ions of TeHX, in the gas"], "method": {"structure": "The lowest form found of the neutral, a singlet, from starts that the learned potential OrbMol-v2 proposed. It was relaxed in ωB97X-D3(BJ), in PySCF.", "cross_section": "The binary-encounter-Bethe (BEB) model of Kim and Rudd (Phys. Rev. A 50, 3954), a formula with no fitted constant, on the binding and kinetic energies of Hartree–Fock orbitals from PySCF 2.15.1. Those are in def2-TZVP. The level with the largest share (91%) of the orbital that ωB97X-D3(BJ)'s ion lacks is moved to ωB97M-V's vertical ionisation energy, as is any that lies above that, and the others keep Hartree–Fock's energies, which are often too deep. The rates depend strongly on those levels, so they're rougher than the peak. It's the total over all the ions that a collision gives, but leaves out excitation followed by autoionisation. Orbitals of like energies are listed together. Atoms beyond Ne have that basis uncontracted, and SBKJC core potentials, after Huo and Kim (Chem. Phys. Lett. 319, 576). Ionisation from those cores is left out.", "on_G₀W₀'s_levels": "The same sum, on ωB97X-D3(BJ)'s orbitals in that basis, with their binding energies from PySCF's G₀W₀ (density-fitted, by analytic continuation), and with no level moved. Each estimates a band of the photoelectron spectrum, without spin–orbit coupling, though beyond about 20 eV a real band often breaks up into satellites. Levels that DFT puts deeper than 40 eV only keep DFT's energies, and are marked so. A level's make-up is Löwdin's, in the free atoms' orbitals.", "dipole_and_polarisability": "ωB97M-V without its VV10 term, in PySCF, with all electrons in x2c-TZVPPall and diffuse functions. The polarisability is the electronic part alone, from the dipole in small static fields."}, "checks_against_measurements": ["On 13 measured peak cross sections of main-group molecules (etchants, CO2 and halides of Si, Ga, Ge and Sn), BEB on Hartree–Fock's levels is off by a mean of 1.54 Å² (20.6%), and it misses the limits that were set beforehand (20% in values, 50% in their differences, and 85% of those with the right sign). Its mean signed error is -9.8%, and its largest is 3.71 Å². Its differences between related molecules are 38% off, and 10 of the 11 that are clearly not zero have the right sign. On those 13, BEB on G₀W₀'s levels is off by 22.7%, and misses the limits too. On 7 more (alcohols, oxides of nitrogen and C2H2), which are too few to judge, the two are off by 12.5% and 20.6%, or 16.1% and 19.5% with a rough value for SiMe4.", "The rates, and the cross sections away from the peak, aren't checked.", "On 240 measured photoelectron bands up to 20 eV, of 50 small closed-shell molecules with no metal (matched in order), G₀W₀ is off by a mean of 0.24 eV (1.6%) and at most 1.0 eV, which passes the limit of 3% that was set beforehand. On 58 measured first bands of closed shells, many with heavy atoms, G₀W₀ is off by a mean of 0.15 eV (1.3%) and at most 0.5 eV, which passes the limit of 3% that was set beforehand. Radicals' aren't checked.", "On 16 measured polarisabilities (of hydrides, halides, three metallocenes and OsO4), ωB97M-V is off by a mean of 0.31 Å³ (3.6%), which passes the limit of 6% that was set beforehand, as do its trends. It had no case like this one, so this counts as unchecked."], "vertical_ionisation_energy_eV": {"ωB97M-V": 8.22, "PBE0-D3(BJ)": 8.08, "r²SCAN-D4": 7.95, "B2GP-PLYP-D3(BJ)": 8.16, "CCSD(T)": 8.23}, "Hartree–Fock_orbitals_[binding_eV,kinetic_eV,electrons]": [[8.3, 13.3, 2, "moved to the ionisation energy"], [9.8, 41.7, 2], [11.3, 22.6, 2], [12.8, 29.0, 2], [13.2, 31.3, 2], [13.6, 30.6, 2], [14.0, 29.8, 2], [14.6, 29.4, 4], [15.6, 29.2, 2], [16.8, 26.6, 2], [17.2, 26.8, 4], [20.3, 28.7, 2], [23.0, 22.7, 2], [23.1, 34.9, 2], [26.3, 37.3, 2], [28.0, 36.2, 2], [32.7, 44.3, 2], [305.7, 435.9, 8], [423.4, 602.0, 2]], "BEB_cross_section_Å²": {"10 eV": 0.629, "12 eV": 1.58, "15 eV": 3.47, "20 eV": 7.44, "30 eV": 13.1, "50 eV": 17.5, "70 eV": 18.2, "100 eV": 17.4, "200 eV": 13.5, "500 eV": 7.75, "1000 eV": 4.66}, "its_peak": {"eV": 69, "Å²": 18.2}, "BEB_rate_coefficient_for_Maxwellian_electrons_m³_per_s": {"kT = 2 eV": {"value": 8.4e-16, "with_the_methods'_highest_and_lowest_ionisation_energies": [8.3e-16, 9.6e-16]}, "kT = 3 eV": {"value": 5.3e-15, "with_the_methods'_highest_and_lowest_ionisation_energies": [5.3e-15, 5.8e-15]}, "kT = 5 eV": {"value": 2.9e-14, "with_the_methods'_highest_and_lowest_ionisation_energies": [2.9e-14, 3.1e-14]}, "kT = 10 eV": {"value": 1.4e-13, "with_the_methods'_highest_and_lowest_ionisation_energies": [1.4e-13, 1.4e-13]}}, "on_G₀W₀'s_levels": {"G₀W₀_levels_[binding_eV,kinetic_eV,electrons,make-up]": [[8.1, 14.4, 2, "94% Te 5p"], [8.7, 42.7, 2, "64% N 2p"], [10.9, 24.5, 2, "43% Te 5p"], [12.3, 30.3, 4, "43% C 2p, 37% H 1s"], [12.8, 30.3, 2, "54% C 2p, 35% H 1s"], [13.2, 30.5, 2, "59% C 2p, 35% H 1s"], [13.7, 30.2, 4, "56% C 2p, 28% H 1s"], [14.5, 29.3, 2, "53% C 2p, 24% H 1s"], [15.5, 26.7, 2, "60% C 2p, 25% H 1s"], [15.9, 27.6, 4, "54% C 2p, 22% H 1s"], [18.3, 32.4, 2, "30% H 1s, 25% C 2p"], [20.5, 20.4, 2, "44% Te 5s"], [20.6, 36.7, 2, "37% C 2s, 31% H 1s"], [23.0, 37.0, 2, "42% C 2s, 25% H 1s"], [24.4, 37.2, 2, "58% C 2s, 25% H 1s"], [27.7, 44.6, 2, "42% N 2s, 27% C 2s"], [279.8, 435.5, 8, "99% C 1s", "DFT's"], [392.3, 601.5, 2, "100% N 1s", "DFT's"]], "BEB_cross_section_Å²": {"10 eV": 0.827, "12 eV": 1.89, "15 eV": 4.29, "20 eV": 8.88, "30 eV": 15.2, "50 eV": 19.7, "70 eV": 20.3, "100 eV": 19.3, "200 eV": 14.8, "500 eV": 8.48, "1000 eV": 5.09}, "its_peak": {"eV": 66, "Å²": 20.3}, "BEB_rate_coefficient_for_Maxwellian_electrons_m³_per_s": {"kT = 2 eV": 1e-15, "kT = 3 eV": 6.4e-15, "kT = 5 eV": 3.5e-14, "kT = 10 eV": 1.6e-13}, "agreement": "Its first level, at 8.14 eV, is 1% below ωB97M-V's vertical ionisation energy without its spin–orbit shift. Its peak is 12% above that on Hartree–Fock's levels, and its rate at kT = 3 eV is 22% above theirs."}, "in_ωB97M-V": {"dipole_moment_D": 1.04, "mean_polarisability_Å³": 14.9}, "atoms_in_ωB97X-D3(BJ)_Å": "Te 0.000 0.000 0.000; H 0.176 0.027 -1.661; C -1.434 -2.823 -1.674; C -1.256 -2.660 -0.166; N -0.029 -1.985 0.264; C 1.201 -2.713 -0.058; C 2.368 -2.331 0.841; H -0.620 -3.417 -2.118; H -1.456 -1.843 -2.177; H -2.383 -3.336 -1.896; H -1.265 -3.654 0.317; H -2.108 -2.099 0.250; H 0.975 -3.785 0.082; H 1.491 -2.592 -1.121; H 2.103 -2.480 1.900; H 2.650 -1.276 0.705; H 3.249 -2.950 0.608", "run_times": ["ωB97X-D3(BJ) relaxations of a neutral species, with its vibrations, and its single points in four functionals and with spin–orbit coupling, and its ions at that structure, its Hartree–Fock orbitals and its dipole in small fields, in PySCF (17 atoms): 647 s on 8 vCPUs (AMD EPYC).", "ωB97X-D3(BJ) single points of a neutral and its cation, with the neutral's Hartree–Fock orbitals and G0W0 levels, in PySCF (17 atoms): 80 s on 8 vCPUs (Intel Xeon)."]}